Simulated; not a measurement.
{"formula": "Fe8Co2Si", "space_group": "C2/m", "property": "Bader charges", "method": {"name": "r²SCAN, with Bader's analysis of the density", "program": "our DFT code", "known_error": "In our tests on over 100 crystals, our DFT code's and VASP's mean charges of an element differed by 0.01 e in the median, and by about 0.3 e at most, in perchlorates, where our DFT code's match a calculation with all the electrons."}, "notes": ["Sites are numbered by element in the order of the structure's list, and are given only where an element's atoms differ by 0.05 e or more.", "A Bader charge is not an oxidation state: in a salt it's usually smaller, and in an alloy it also counts how the atoms share the space.", "Our own script averages the atoms' charges, and gives any maximum of the density on a bond between two like atoms of a non-metal or metalloid to those atoms.", "Electrons between the atoms, as in an electride, count as an atom's unless the density has a maximum there.", "The remaining notes are on the crystal's structure and ground state.", "r²SCAN puts the magnetic metals Cr, Fe and Co too low in energy beside many of their compounds, so one that has been made can seem unstable, most of all where that element is among its competing phases.", "r²SCAN can give a metal moments that are too large, or that the real one lacks, and can choose the wrong order."], "structure": {"cell": {"a": 14.345, "b": 2.881, "c": 6.323, "beta": 105.11}, "sites": [["Fe", "4i", 0.0914, 0, 0.4516], ["Fe", "4i", 0.1797, 0, 0.9053], ["Fe", "4i", 0.361, 0, 0.8167], ["Fe", "4i", 0.456, 0, 0.2734], ["Co", "4i", 0.2726, 0, 0.3642], ["Si", "2a", 0, 0, 0]], "relaxed_in": "r²SCAN", "starting_structure": "a calculated one from the Alexandria database"}, "values": {"mean_charges_e": {"Fe": 0.08, "Co": -0.17, "Si": -0.26}, "charges_of_unlike_sites_e": {"Fe1": 0.12, "Fe2": 0.12, "Fe3": 0.06, "Fe4": -0.01}, "mean_basin_volumes_Å3": {"Fe": 11.2, "Co": 11.7, "Si": 13.3}}, "ground_state": {"method": "r²SCAN", "program": "our DFT code", "energy_above_hull_meV_per_atom": 53, "magnetic_order": "ferromagnetic"}, "run_times": {"this_property": ["Our DFT code, r²SCAN single point with Bader charges (11 atoms, 756 k-points, spin-polarised): 70 s on 16 vCPUs (AMD EPYC)."]}}